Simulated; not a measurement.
{"formula": "Fe3Al2Si3O12", "space_group": "Ia-3d", "property": "the elastic constants, and the bulk, shear and Young's moduli", "method": {"name": "small strains, starting from the crystal as relaxed in LDA", "program": "our DFT code", "run_in": "LDA", "as_run": ["Our DFT code strained the relaxed crystal, in LDA."], "in_general": "The cell is strained slightly along each independent direction, its atoms are relaxed, and the elastic constants are read from the stresses, in the ground state's own method and magnetic order. The moduli are Hill's means for a dense polycrystal at 0 K. They say how a perfect crystal gives at first, and nothing of when it yields or breaks. Our DFT code, VASP or ABINIT gives the forces and stresses, and our own scripts fit the constants to them. Outside our DFT code they also relax the atoms, and they correct VASP's stress for its cutoff.", "caveats": ["The ground state's runs didn't search the filling of the open d or f shell, so a state of lower energy, perhaps with a gap, may have been missed."]}, "notes": ["Our DFT code strained the relaxed crystal, in LDA."], "caution": "Some of these results are doubtful; see the notes after them.", "values": {"bulk_modulus_in_GPa": 185, "shear_modulus_in_GPa": 82, "Young's_modulus_in_GPa": 214}, "structure": {"cell": {"a": 11.355}, "sites": [["Fe", "24c", 0.125, 0, 0.25], ["Al", "16a", 0, 0, 0], ["Si", "24d", 0.375, 0, 0.25], ["O", "96h", 0.0336, 0.0524, 0.6525]], "relaxed_in": "LDA", "starting_structure": "a measured one from the Crystallography Open Database"}, "notes_on_the_results": {"notes": ["Elastic constants in GPa (atoms relaxed under strains of about 2%): C₁₁ = 299, C₁₂ = 128, C₄₄ = 79.5.", "A polycrystal, by Hill's mean: bulk modulus 185 GPa, shear modulus 81.9 GPa, Young's modulus 214 GPa, Poisson's ratio 0.31.", "A strain moves atoms by up to 0.11 Å, so a constant may depend on the strain's size."]}, "run_times": {"this_calculation": ["Our DFT code, LDA relaxation in a fixed cell for the elastic constants, 7 runs (80 atoms, 7×7×7 k-mesh, spin-polarised): from 10 min (5 steps) to 7.5 h (10 steps) on 16 vCPUs, summing to 16 h.", "Our DFT code, LDA single point for the elastic constants (80 atoms, 7×7×7 k-mesh, spin-polarised): 3.1 min on 16 vCPUs (AMD EPYC).", "Together these used 256 vCPU-hours."]}}